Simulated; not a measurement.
{"formula": "AgAu2Al2", "space_group": "P4/mbm", "property": "Bader charges", "method": {"name": "r²SCAN, with Bader's analysis of the density", "program": "our DFT code", "known_error": "In our tests on over 100 crystals, our DFT code's and VASP's mean charges of an element differed by 0.01 e in the median, and by about 0.3 e at most, in perchlorates, where our DFT code's match a calculation with all the electrons."}, "notes": ["A Bader charge is not an oxidation state: in a salt it's usually smaller, and in an alloy it also counts how the atoms share the space.", "Our own script averages the atoms' charges, and gives any maximum of the density on a bond between two like atoms of a non-metal or metalloid to those atoms.", "Electrons between the atoms, as in an electride, count as an atom's unless the density has a maximum there.", "The values leave out spin–orbit coupling."], "structure": {"cell": {"a": 7.438, "c": 3.065}, "sites": [["Ag", "2a", 0, 0, 0], ["Au", "4g", 0.1407, 0.6407, 0], ["Al", "4h", 0.3413, 0.8413, 0.5]], "relaxed_in": "r²SCAN", "starting_structure": "a calculated one from the Alexandria database"}, "values": {"mean_charges_e": {"Ag": 0.01, "Au": -1.88, "Al": 1.87}, "mean_basin_volumes_Å3": {"Ag": 18.7, "Au": 25.7, "Al": 7.3}}, "ground_state": {"method": "r²SCAN", "program": "our DFT code", "energy_above_hull_meV_per_atom": 112, "magnetic_order": "none"}, "run_times": {"this_property": ["Our DFT code, r²SCAN single point with Bader charges (10 atoms, 500 k-points): 47 s on 4 vCPUs (Intel Xeon)."]}}